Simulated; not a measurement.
{"formula": "Y4C5", "space_group": "Pbam", "property": "pair of antisites", "of": {"defect": "C and Y on each other's sites", "ends_as": "another defect, in which an exchanged atom lies far from the site that it was given", "charge": 0}, "method": {"name": "r²SCAN supercell, relaxed in a fixed cell", "program": "dft", "known_error": "It wasn't checked against measurement; in seven tests a larger cell changed it by up to 0.34 eV, and may change it by more where the two atoms aren't neighbours or leave their sites."}, "notes": ["Two nearby atoms of unlike elements, from among C and Y, were exchanged in a supercell of 72 atoms that repeats every 9.9 Å, and all atoms were relaxed in the fixed cell.", "An element's sites are numbered in the order in which the structure lists them."], "caution": "Some of these results are doubtful; see the notes after them.", "structure": {"cell": {"a": 6.592, "b": 11.964, "c": 3.673}, "sites": [["Y", "4g", 0.1067, 0.1957, 0], ["Y", "4h", 0.2434, 0.9574, 0.5], ["C", "2a", 0, 0, 0], ["C", "4h", 0.0991, 0.656, 0.5], ["C", "4h", 0.1388, 0.7645, 0.5]], "relaxed_in": "r²SCAN", "starting_structure": "a calculated one from the Materials Project"}, "values": {"energy_to_exchange_two_nearby_atoms_eV": 7.42}, "ground_state": {"method": "r²SCAN", "program": "dft", "energy_above_hull_meV_per_atom": 0, "magnetic_order": "none"}, "notes_on_the_results": {"notes": ["The cheapest pair that stays exchanged is C2–Y1 (5.68 Å), whose exchange takes 7.42 eV.", "The exchanged Y ends 1.5 Å and the exchanged C ends 2.5 Å from the site that it was given, so the energy is that of what the swap turns into, and not of a plain pair of antisites. The distances that shorten by 0.4 Å or more, to under 3.6 Å, are 1 Y–Y from 3.76 to 3.23 Å, 1 C–Y from 3.51 to 2.29 Å, 1 C–C from 2.44 to 1.32 Å, 2 Y–Y from 4.53 to 3.31 Å, 1 C–Y from 3.72 to 2.33 Å, 2 C–Y from 3.49 to 2.49 Å and 12 more, which may include new bonds. Besides, 2 C and 2 Y move by 0.7 to 2.5 Å.", "The swap is set against the supercell relaxed without it, which lies 0.15 eV under the undistorted crystal. A learned potential (PET-OMat) gave DFT its first guesses. It also pushed the atoms around this pair to look for other minima, and the lowest that it reached in that way led DFT to a higher form. Also relaxed: C3–Y1 (5.31 Å), 0.65 eV higher; C2–Y1 (5.68 Å) from a pushed guess, 0.84 eV higher; another C3–Y1 (5.31 Å), 0.89 eV higher; C3–Y1 (5.32 Å), 1.06 eV higher; another C3–Y1 (5.32 Å), 1.06 eV higher. C1–Y2 (2.49 Å), C3–Y1 (2.62 Å), C2–Y1 (2.89 Å), C3–Y1 (2.49 Å), C2–Y1 (2.71 Å), C1–Y1 (2.44 Å), C2–Y2 (2.71 Å), C3–Y2 (2.41 Å), C2–Y2 (2.59 Å) and C1–Y1 (4.41 Å) don't count, since on relaxing one of the two atoms goes back to its own site, or to another site of its element, or a like atom takes the site that it left. Further pairs were relaxed only with that potential, which puts C2–Y1 (5.02 Å), C2–Y2 (3.73 Å), C1–Y1 (4.47 Å) and 3 more higher, though it can misrank them, but can't rule out C1–Y2 (6.01 Å), C1–Y2 (5.34 Å), another C1–Y2 (5.34 Å) and 2 more. The relaxation kept any symmetry that the pair has, which may be all that stops its atoms from going back."]}, "run_times": {"this_property": ["The learned potential PET-OMat, relaxations of a supercell with an antisite pair, 2 runs (72 atoms): 1.7 min (17 defect positions) and 1.8 min (9 defect positions) on 16 vCPUs (AMD EPYC).", "r²SCAN relaxation in a fixed cell, 17 runs (72 atoms, 16 k-points): from 3.2 min (5 steps) to 35 min (24 steps) on 16 vCPUs (AMD EPYC), summing to 3.4 h.", "r²SCAN single point, 3 runs: from 10 s (18 atoms, 512 k-points) to 19 min (72 atoms, 128 k-points) on 16 vCPUs, summing to 26 min.", "r²SCAN single point (18 atoms, 64 k-points): 14 s on 4 vCPUs (Intel Xeon).", "Together these used 63 vCPU-hours.", "Its runs, timed or not, include those on the perfect crystal."]}}